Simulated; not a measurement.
{"formula": "HgSnS", "space_group": "P2_1/m", "property": "Seebeck coefficient against doping and temperature", "of": {"carriers": "holes"}, "method": {"name": "Boltzmann equation at a constant relaxation time, on HSE06's bands with spin–orbit coupling, as our own script fitted them to its levels and r²SCAN's", "program": "The DFT code and BoltzTraP2 26.3.1", "known_error": "In our tests on five undoped semimetals at 300 K, it had the wrong sign in two, and missed the measured coefficients by 8 to 79 μV/K, while it gave another, Fe₂VAl, a false gap of about 1 eV. In later tests with the DFT code on ScAs and WSi₂, whose bands overlap by over 1 eV, it had the right signs, and missed their small coefficients by up to 7 μV/K. Our only test on a doped crystal whose bands overlap by over 0.1 eV in r²SCAN was Cu₃SbSe₄, which is really a semiconductor, and there it missed measured coefficients by up to 370 μV/K."}, "notes": ["BoltzTraP2 interpolated the bands from 601 k-points that symmetry leaves distinct, and misses further points near the edges by about 10 meV.", "Each mass is that of one parabolic band with as many holes and the same conductivity or Seebeck coefficient. Those are of the holes alone, and count the undoped crystal's own among them.", "The values without an axis are for grains of all orientations side by side. In so low a symmetry the axes are the conductivity's principal ones, which are found anew at each doping and temperature.", "While one sign of carrier conducts, the coefficient depends on how the relaxation time changes with energy, and not on its length. The second set of values has scattering in proportion to the density of states, which in doped crystals missed measurements by more, nearly always falling short, and sometimes had the wrong sign. Among undoped semimetals it had the measured sign in CoSi, NbP, NbAs, TaAs and ScAs, but on r²SCAN's bands not in Fe₂VAl.", "Doping only moves the Fermi level in the static crystal's bands, which is crude at 10²¹ per cm³. Phonon drag and polarons are left out, and whether the crystal can be so doped or so heated isn't calculated."], "caution": "Some of these results are doubtful; see the notes after them.", "values": {"net_doping_per_cm3": [1e+18, 1e+19, 1e+20, 1e+21], "seebeck_coefficient_microvolt_per_K": {"300 K": [48, 50, 58, 13], "600 K": [51, 55, 74, 26], "900 K": [33, 36, 63, 41]}, "seebeck_coefficient_with_scattering_by_density_of_states_microvolt_per_K": {"300 K": [32, 35, 53, -17], "600 K": [42, 45, 62, -23], "900 K": [44, 46, 55, -14]}, "seebeck_coefficient_by_axis_microvolt_per_K": {"best conducting": {"300 K": [81, 82, 72, 6], "600 K": [98, 99, 98, 14], "900 K": [83, 85, 95, 25]}, "second": {"300 K": [-20, -18, -6, 31], "600 K": [-56, -52, -18, 61], "900 K": [-86, -83, -46, 85]}, "third": {"300 K": [-31, -29, 6, 50], "600 K": [-57, -54, -12, 88], "900 K": [-73, -70, -29, 115]}}, "conductivity_over_relaxation_time_1e18_per_ohm_m_s": {"300 K": [17, 18, 26, 97], "600 K": [22, 23, 29, 96], "900 K": [30, 30, 34, 92]}, "conductivity_over_relaxation_time_by_axis_1e18_per_ohm_m_s": {"best conducting": {"300 K": [35, 37, 62, 230], "600 K": [46, 48, 69, 230], "900 K": [62, 63, 78, 210]}, "second": {"300 K": [12, 12, 11, 38], "600 K": [14, 14, 13, 38], "900 K": [19, 19, 17, 39]}, "third": {"300 K": [4.3, 4.2, 4.0, 20], "600 K": [5.8, 5.7, 5.2, 22], "900 K": [8.0, 7.8, 7.2, 23]}}, "undoped_seebeck_coefficient_microvolt_per_K": {"300 K": 48, "600 K": 51, "900 K": 32}, "undoped_seebeck_coefficient_with_scattering_by_density_of_states_microvolt_per_K": {"300 K": 31, "600 K": 42, "900 K": 44}, "undoped_seebeck_coefficient_by_axis_microvolt_per_K": {"best conducting": {"300 K": 81, "600 K": 97, "900 K": 83}, "second": {"300 K": -20, "600 K": -56, "900 K": -87}, "third": {"300 K": -32, "600 K": -57, "900 K": -74}}, "undoped_conductivity_over_relaxation_time_1e18_per_ohm_m_s": {"300 K": 17, "600 K": 22, "900 K": 30}, "undoped_conductivity_over_relaxation_time_by_axis_1e18_per_ohm_m_s": {"best conducting": {"300 K": 35, "600 K": 46, "900 K": 62}, "second": {"300 K": 12, "600 K": 14, "900 K": 19}, "third": {"300 K": 4.3, "600 K": 5.8, "900 K": 8.0}}, "undoped_carriers_of_each_sign_per_cm3": {"300 K": 5.9e+19, "600 K": 8.2e+19, "900 K": 1.2e+20}, "fermi_level_below_the_valence_band_top_eV": {"300 K": [0.06, 0.07, 0.12, 0.47], "600 K": [0.06, 0.07, 0.11, 0.46], "900 K": [0.06, 0.07, 0.11, 0.44]}, "conductivity_mass_in_electron_masses": {"300 K": [0.15, 0.15, 0.15, 0.29], "600 K": [0.16, 0.16, 0.17, 0.29], "900 K": [0.18, 0.18, 0.18, 0.31]}, "seebeck_mass_in_electron_masses": {"300 K": [0.72, 0.72, 0.7, 0.42], "600 K": [0.66, 0.66, 0.63, 0.44], "900 K": [0.6, 0.6, 0.58, 0.47]}, "highest_power_factor_over_relaxation_time_1e10_W_per_m_K2_s": {"300 K": 9.0, "600 K": 20, "900 K": 26}, "doping_at_that_power_factor_per_cm3": {"300 K": 1e+20, "600 K": 2e+20, "900 K": 3e+20}, "seebeck_coefficient_at_that_power_factor_microvolt_per_K": {"300 K": 55, "600 K": 72, "900 K": 71}, "overlap_of_these_bands_eV": 0.18}, "structure": {"cell": {"a": 6.29, "b": 3.923, "c": 7.184, "beta": 112.18}, "sites": [["Hg", "2e", 0.072, 0.25, 0.3725], ["Sn", "2e", 0.2454, 0.25, 0.005], ["S", "2e", 0.5005, 0.25, 0.7837]], "relaxed_in": "r²SCAN+rVV10", "starting_structure": "a calculated one from the Alexandria database"}, "ground_state": {"method": "r²SCAN+rVV10", "program": "dft", "energy_above_hull_meV_per_atom": 92, "magnetic_order": "none"}, "notes_on_the_results": {"notes": ["The bands are r²SCAN's, corrected by a fit to HSE06's own levels at 45 k-points. Near the edges the fit misses a point that is left out of it by about 6 meV, on average.", "The bands have an overlap of 0.18 eV, against an overlap of 0.14 eV in r²SCAN with spin–orbit coupling. A narrow gap or an overlap can change much with the method, and these results with it.", "Within 0.3 eV of their top, the valence bands have maxima at a point near k = (0.42, 0.14, −0.47) (2 valleys). Here k is in the reciprocal axes of the conventional cell. Valleys with a barrier of under 15 meV between them count as one.", "If the real crystal has a gap, even HSE06 may leave it too narrow or closed, since the structure was relaxed without one, which can move the bonds that set it.", "The undoped crystal's own electrons and holes change the coefficient by 10 μV/K or more up to 10²⁰ per cm³ at 300 K, up to 10²⁰ at 600 K and up to 10²⁰ at 900 K, and the second set's often at heavier doping and lower temperature too. Those values hang on the overlap, and on giving electrons and holes the same relaxation time.", "The undoped values hang on the overlap, and the coefficient above all on the assumption that electrons and holes have the same relaxation time.", "The highest power factor is sought among the dopings of 10¹⁷ to 10²¹ per cm³ that give the coefficient the carriers' own sign, and leave the Fermi level within 0.5 eV of the overlap. At 300, 600 and 900 K its coefficient is under 100 μV/K in size, so the carriers' own conduction of heat would leave a poor thermoelectric.", "The remaining notes are on the crystal's structure and ground state.", "The ground state's bands, in r²SCAN+rVV10, touch or overlap only slightly, and that functional can close a real gap."]}, "run_times": {"this_property": ["r²SCAN single point, 2 runs (6 atoms): 5 s (54 k-points) and 10 s (240 k-points) on 4 vCPUs (AMD EPYC).", "r²SCAN single point with band energies, 2 runs (6 atoms, 140 k-points): 8 s (bands at 219 k-points) and 14 s (bands at 1,307 k-points) on 16 vCPUs (AMD EPYC).", "r²SCAN single point with band energies, 2 runs (6 atoms, 140 k-points): 9 s (bands at 31 k-points) and 10 s (bands at 15 k-points) on 4 vCPUs (AMD EPYC).", "r²SCAN+SOC single point with band energies, 8 runs (6 atoms, 120 k-points): from 8 s (bands at 15 k-points) to 23 s (bands at 151 k-points) on 16 vCPUs (AMD EPYC), summing to 2.1 min.", "Gaussian-process model of a hybrid's correction to the bands, 3 runs: 1 to 3 s each on 4 vCPUs (AMD EPYC), summing to 6 s.", "HSE06+SOC single point with band energies, 2 runs (6 atoms, 45 k-points, light settings): 70 s (bands at 12 k-points) and 75 s (bands at 18 k-points) on 16 vCPUs (AMD EPYC).", "BoltzTraP2, band interpolation and Boltzmann transport (6 atoms, 4 bands, 601 irreducible k-points): 12 s on 4 vCPUs (AMD EPYC).", "BoltzTraP2, band interpolation and search for valleys (6 atoms, 4 bands, 601 irreducible k-points): 9 s on 4 vCPUs (AMD EPYC).", "Together these used 82 vCPU-minutes."]}}